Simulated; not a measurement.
{"subject": "A step of wet etching: the Si–N bond of Si(OH)₃–NHSiH₃, attacked in water by F⁻, with no further water molecules", "context": "The cluster is a free molecule that stands for one site of silicon nitride, with no lattice to hold it. The etchant is met in ammonium fluoride and buffered HF. Clusters and etchants are crossed systematically, so this needn't be a workable etch, and one step's rate isn't a film's etch rate.", "cluster_smiles": "O[Si:1](O)(O)[NH:2][SiH3]", "etchant_smiles": "[F-:3]", "numbered_atoms": "1 is the centre, 2 leaves it, and 3 or an atom like it attacks. Protons on N, O, S and halogens are free to move, so the names are of the starting forms.", "total_charge": -1, "method": {"search": "A learned potential (OrbMol-v2), with a correction for the solvent that we fitted to DFT, searched at random for the complexes, intermediates and saddles, with protons passing directly or by way of the other molecules. It kept only paths on which the named etchant breaks the named bond, though a water may bind the centre too, and which leave the cluster's other bonds whole. So an attack by another of the molecules, on another bond or on a capping group may be faster. Most of that search ran on a quicker network that we taught to copy the potential, which then refined the lowest. All structures are closed shells, so no path by way of radicals, or of the solid's own electrons and holes, was searched.", "structures_and_vibrations": "B3LYP-D4 in PySCF, in a C-PCM continuum of water with SMD's radii (but at least 2 Å for metals), then converged the lowest candidates, followed each saddle downhill to both its ends by relaxations in short steps, and gave the vibrations, by differences of its forces. Its basis is def2-SVP on H to F, and def2-TZVP on heavier atoms without the main groups' f functions, with diffuse functions on N, chalcogens and halogens. Every structure, vibration and energy here is from DFT or beyond. ", "energies": "Final energies are single points by PySCF, in the def2-TZVPD basis with density fitting, in SMD's continuum of water at 25 °C, with SMD18's radii for Br and I and at least 2 Å for each metal. Elements past Kr have def2's scalar-relativistic core potentials, and there is no other relativity, no spin–orbit coupling and no counterpoise correction. The second continuum is C-PCM, with 1.2 times the van der Waals radii (1.32 Å for H, and at least 2.4 Å for metals) and no surface tensions. The values in a vacuum are on the same structures. There most ions with two or more negative charges don't bind their last electrons, which only the basis holds in. CCSD(T) is a composite estimate of its basis limit in a vacuum, with ωB97M-V's solvation energy added: Hartree–Fock in quadruple zeta, MP2's correlation extrapolated from triple and quadruple zeta (both by PySCF), and Psi4's DLPNO-CCSD(T) less its local MP2 in triple zeta, with its normal cut-offs, but for a tight one on pairs and looser ones on triples. The bases are jun-cc-pV(n+d)Z for H, B to F and Al to Cl, cc-pwCVnZ for the d block, and aug-cc-pwCVnZ less its highest diffuse shell for the heavier p block, with core potentials from Cu on. The d block's outer cores and the heavier p block's d shells are correlated, and other cores are frozen. On 14 small reactions of ours, the local approximation was 0.014 eV (0.6% of their mean size) from canonical CCSD(T) on average, and at most 0.04 eV (3%), and bound every complex a little too weakly.", "charges_and_bond_orders": "Charges, Wiberg's bond orders (both in intrinsic atomic orbitals) and frontier levels are ωB97M-V's in SMD. Atoms are numbered by their lines in that point's own structure, and angles are in degrees.", "free_energies": "A free energy adds to each method's energy the zero-point and thermal terms of a rigid rotor and harmonic oscillator, with Grimme's free-rotor entropy for soft modes, at 1 mol/L. Each state is the lowest arrangement that was found for it, with no symmetry number or entropy of conformers, so values are for one bond. Changes of conformer and of hydrogen bonds, the moves of protons away from an intermediate's centre or within the reactants' and products' complexes, and a metal's uptake of water are all taken to be fast.", "barriers_and_rates": "The barrier is the largest rise in free energy along the path, from the separate reactants, their complex, or any intermediate that is reached before that rise's top. B3LYP-D4, with estimated thermal terms, judges which minima off the path are so reached. But where such a minimum seemed deep enough to raise the barrier, and its way in lay within about 30 kJ/mol of that top, ωB97M-V at 25 °C settles it for all methods. Every method's barrier is along the path that is lowest by ωB97M-V, which needn't be its own lowest. Rates are Eyring's, with no tunnelling or recrossing. The continuum is that of pure water at 25 °C at every temperature, which is a rough stand-in for a hot or concentrated bath, and its own entropy is counted in the energy. Bringing molecules together costs a gas's entropy here, so a barrier from the separate reactants probably grows too fast with temperature, by roughly 15 kJ/mol in 100 K, and these rates give no reliable activation energy."}, "known_errors": "These calculations missed their check against measurements, in every method. On 31 measured rates of molecules in water, ωB97M-V's barriers are 13 kJ/mol (17%) off on average, which is over a hundredfold in rate. It orders 49 of 53 clearly different pairs of molecules' rates rightly, but its differences are about as far off as the measured ones are large. Against 19 etch rates of Si, Ge and their compounds, each taken as one site's barrier, it's 27 kJ/mol (30%) off, and orders only 16 of 21 clear pairs rightly, so it doesn't predict selectivities. Its 22 activation energies are 30 kJ/mol (51%) too low on average. No molecule tested an oxidation, fluoride's attack on Si, or any bond of Si or Ge but Si–O, and nothing tested HfO₂, ZrO₂, a low-k film or any III–V compound but AlN. For Si–N bonds, ωB97M-V's barriers are 38 kJ/mol (40%) too low on average against six etch rates of silicon nitride, and they wrongly make it faster than silica in dilute HF. The continuum alone hydrates a small ion too weakly, so with few waters the separate reactants lie too high, by tens of kJ/mol where there are none, and the levels above them are too low. The barrier can still be much higher, with so little water to carry a proton or hydrate the group that leaves. In our own tests, three new searches in place of the one, with an earlier and less thorough way of following them up, moved 102 barriers by 4 kJ/mol (6%) on average, 13 of them by over 10, and by at most 26. Converging and vibrating the structures again in a triple-zeta basis on every atom moved 21 smaller cases' barriers by 1.2 kJ/mol (1.4%) on average, and by at most 4. The forces leave out the grid's response. Adding it, on a finer grid, moved 34 structures' free energies by 0.3 kJ/mol on average (0.4% of a typical barrier), and by at most 3.", "separate_reactants": {"about": "The zero of every level is the cluster alone at 1 mol/L, and the etchant together with its waters at 1 mol/L, each in the continuum.", "cluster": {"centre": "Si2", "centre's_charge": 1.91, "centre's_neighbours": [{"atoms": "Si2–N5", "group": "NH(Si), which leaves", "length_ang": 1.702, "bond_order": 0.78, "charge": -1.22, "hydrogen_bonds_accepted": 0}, {"atoms": "Si2–O1", "group": "OH", "length_ang": 1.643, "bond_order": 0.74, "charge": -0.91, "hydrogen_bonds_accepted": 0, "angle_from_the_leaving_atom": 114}, {"atoms": "Si2–O3", "group": "OH", "length_ang": 1.643, "bond_order": 0.74, "charge": -0.91, "hydrogen_bonds_accepted": 0, "angle_from_the_leaving_atom": 103}, {"atoms": "Si2–O4", "group": "OH", "length_ang": 1.643, "bond_order": 0.74, "charge": -0.91, "hydrogen_bonds_accepted": 0, "angle_from_the_leaving_atom": 115}], "highest_filled_eV": -9.897, "lowest_empty_eV": 0.642}, "etchant_with_its_waters": {"molecules": "F⁻", "highest_filled_eV": -10.196}}, "mechanism": "associative: the centre takes a new group, and the bond breaks afterwards", "lowest_path_found": [{"point": "the reactants' complex", "molecules": "Si₂H₇NO₃ + F⁻", "free_energy_at_25_C_kJ_per_mol": {"ωB97M-V": -35.8, "PBE0-D3(BJ)": -41.3, "r²SCAN-D4": -47.2, "LC-ωPBE-D3(BJ)": -34.1, "CCSD(T)": -37.4, "ωB97M-V in C-PCM": -35.6}, "energy_without_thermal_terms_by_ωB97M-V_kJ_per_mol": -56.9, "centre": "Si2", "centre's_charge": 1.88, "centre's_neighbours": [{"atoms": "Si2–N5", "group": "NH(Si), which leaves", "length_ang": 1.715, "bond_order": 0.75, "charge": -1.22, "hydrogen_bonds_accepted": 0}, {"atoms": "Si2–O1", "group": "OH", "length_ang": 1.656, "bond_order": 0.72, "charge": -0.92, "hydrogen_bonds_accepted": 0, "angle_from_the_leaving_atom": 112}, {"atoms": "Si2–O3", "group": "OH", "length_ang": 1.656, "bond_order": 0.72, "charge": -0.92, "hydrogen_bonds_accepted": 0, "angle_from_the_leaving_atom": 112}, {"atoms": "Si2–O4", "group": "OH", "length_ang": 1.61, "bond_order": 0.84, "charge": -1.0, "hydrogen_bonds_accepted": 0, "angle_from_the_leaving_atom": 105}]}, {"point": "saddle 1", "what": "Between the two ends of its descents, Si2–F7 forms.", "unstable_mode_per_cm": "161i", "that_mode_mostly_changes": ["Si2–F7"], "free_energy_at_25_C_kJ_per_mol": {"ωB97M-V": -18.0, "PBE0-D3(BJ)": -13.8, "r²SCAN-D4": -23.6, "LC-ωPBE-D3(BJ)": -9.7, "CCSD(T)": -16.8, "ωB97M-V in C-PCM": -16.5}, "energy_without_thermal_terms_by_ωB97M-V_kJ_per_mol": -48.0, "centre": "Si2", "centre's_charge": 1.88, "centre's_neighbours": [{"atoms": "Si2–N5", "group": "NH(Si), which leaves", "length_ang": 1.713, "bond_order": 0.75, "charge": -1.21, "hydrogen_bonds_accepted": 0}, {"atoms": "Si2–O1", "group": "OH", "length_ang": 1.661, "bond_order": 0.71, "charge": -0.94, "hydrogen_bonds_accepted": 0, "angle_from_the_leaving_atom": 117}, {"atoms": "Si2–O3", "group": "OH", "length_ang": 1.66, "bond_order": 0.71, "charge": -0.94, "hydrogen_bonds_accepted": 0, "angle_from_the_leaving_atom": 117}, {"atoms": "Si2–O4", "group": "OH", "length_ang": 1.668, "bond_order": 0.68, "charge": -0.93, "hydrogen_bonds_accepted": 0, "angle_from_the_leaving_atom": 100}, {"atoms": "Si2–F7", "group": "F", "length_ang": 2.388, "bond_order": 0.15, "charge": -0.82, "hydrogen_bonds_accepted": 0, "angle_from_the_leaving_atom": 82}]}, {"point": "intermediate 1", "what": "an adduct", "molecules": "Si₂H₇NO₃F⁻", "free_energy_at_25_C_kJ_per_mol": {"ωB97M-V": -48.9, "PBE0-D3(BJ)": -43.1, "r²SCAN-D4": -55.3, "LC-ωPBE-D3(BJ)": -39.0, "CCSD(T)": -52.1, "ωB97M-V in C-PCM": -42.7}, "energy_without_thermal_terms_by_ωB97M-V_kJ_per_mol": -86.9, "centre": "Si2", "centre's_charge": 1.86, "centre's_neighbours": [{"atoms": "Si2–N5", "group": "NH(Si), which leaves", "length_ang": 1.741, "bond_order": 0.72, "charge": -1.2, "hydrogen_bonds_accepted": 0}, {"atoms": "Si2–O1", "group": "OH", "length_ang": 1.739, "bond_order": 0.58, "charge": -0.97, "hydrogen_bonds_accepted": 0, "angle_from_the_leaving_atom": 92}, {"atoms": "Si2–O3", "group": "OH", "length_ang": 1.696, "bond_order": 0.67, "charge": -0.94, "hydrogen_bonds_accepted": 0, "angle_from_the_leaving_atom": 122}, {"atoms": "Si2–O4", "group": "OH", "length_ang": 1.697, "bond_order": 0.67, "charge": -0.94, "hydrogen_bonds_accepted": 0, "angle_from_the_leaving_atom": 122}, {"atoms": "Si2–F7", "group": "F", "length_ang": 1.806, "bond_order": 0.41, "charge": -0.67, "hydrogen_bonds_accepted": 0, "angle_from_the_leaving_atom": 87}]}, {"point": "saddle 2", "what": "Between the two ends of its descents, Si2–N5 breaks and H10 moves from O4 to N5.", "unstable_mode_per_cm": "191i", "that_mode_mostly_changes": ["N5–H10", "Si2–N5"], "free_energy_at_25_C_kJ_per_mol": {"ωB97M-V": 30.9, "PBE0-D3(BJ)": 27.6, "r²SCAN-D4": 15.8, "LC-ωPBE-D3(BJ)": 47.0, "CCSD(T)": 23.9, "ωB97M-V in C-PCM": 29.8}, "energy_without_thermal_terms_by_ωB97M-V_kJ_per_mol": 4.6, "centre": "Si2", "centre's_charge": 1.96, "centre's_neighbours": [{"atoms": "Si2–N5", "group": "NH(Si), which leaves", "length_ang": 2.605, "bond_order": 0.15, "charge": -1.25, "hydrogen_bonds_accepted": 1}, {"atoms": "Si2–O1", "group": "OH", "length_ang": 1.643, "bond_order": 0.73, "charge": -0.91, "hydrogen_bonds_accepted": 0, "angle_from_the_leaving_atom": 88}, {"atoms": "Si2–O3", "group": "OH", "length_ang": 1.646, "bond_order": 0.73, "charge": -0.93, "hydrogen_bonds_accepted": 0, "angle_from_the_leaving_atom": 81}, {"atoms": "Si2–O4", "group": "OH", "length_ang": 1.637, "bond_order": 0.76, "charge": -0.97, "hydrogen_bonds_accepted": 0, "angle_from_the_leaving_atom": 71}, {"atoms": "Si2–F7", "group": "F", "length_ang": 1.628, "bond_order": 0.58, "charge": -0.61, "hydrogen_bonds_accepted": 0, "angle_from_the_leaving_atom": 172}], "other_changing_bonds": [{"atoms": "N5–H10", "length_ang": 1.736, "bond_order": 0.15}]}, {"point": "the products' complex", "molecules": "SiH₂O₃F⁻ + SiH₅N", "free_energy_at_25_C_kJ_per_mol": {"ωB97M-V": -52.3, "PBE0-D3(BJ)": -52.6, "r²SCAN-D4": -63.5, "LC-ωPBE-D3(BJ)": -42.1, "CCSD(T)": -58.7, "ωB97M-V in C-PCM": -35.5}, "energy_without_thermal_terms_by_ωB97M-V_kJ_per_mol": -82.1, "centre": "Si2", "centre's_charge": 1.89, "centre's_neighbours": [{"atoms": "Si2–N5", "group": "NH₂(Si), which leaves", "length_ang": 3.803, "bond_order": 0, "charge": -1.0, "hydrogen_bonds_accepted": 1}, {"atoms": "Si2–O1", "group": "O", "length_ang": 1.563, "bond_order": 1.12, "charge": -1.23, "hydrogen_bonds_accepted": 0}, {"atoms": "Si2–O3", "group": "OH", "length_ang": 1.668, "bond_order": 0.68, "charge": -0.95, "hydrogen_bonds_accepted": 0}, {"atoms": "Si2–O4", "group": "OH", "length_ang": 1.644, "bond_order": 0.72, "charge": -0.97, "hydrogen_bonds_accepted": 0}, {"atoms": "Si2–F7", "group": "F", "length_ang": 1.651, "bond_order": 0.55, "charge": -0.62, "hydrogen_bonds_accepted": 0}]}], "barrier": {"at_25_C_kJ_per_mol": {"ωB97M-V": 79.8, "PBE0-D3(BJ)": 70.7, "r²SCAN-D4": 71.0, "LC-ωPBE-D3(BJ)": 86.0, "CCSD(T)": 76.0, "ωB97M-V in C-PCM": 72.5}, "range_over_the_methods_kJ_per_mol": 15.3, "that_range_as_percent_of_ωB97M-V's_barrier": 19, "by_ωB97M-V_it_runs": "from intermediate 1 to saddle 2", "its_parts_by_ωB97M-V_kJ_per_mol": {"energy_in_a_vacuum": 54.2, "the_continuum": 37.3, "zero_point_energy": -9.5, "thermal_enthalpy": 0.1, "minus_T_times_entropy": -2.3}, "the_same_rise_by_the_structures'_B3LYP-D4_kJ_per_mol": 79.3}, "rates": [{"celsius": 25, "barrier_by_ωB97M-V_kJ_per_mol": 79.8, "log10_of_the_rate_per_second_with_1_mol_per_L_of_etchant": {"ωB97M-V": -1.2, "PBE0-D3(BJ)": 0.4, "r²SCAN-D4": 0.4, "LC-ωPBE-D3(BJ)": -2.3, "CCSD(T)": -0.5, "ωB97M-V in C-PCM": 0.1}, "log10_of_the_dilute_rate_constant_from_the_separate_reactants_by_ωB97M-V_L_per_mol_s": 7.4}, {"celsius": 80, "barrier_by_ωB97M-V_kJ_per_mol": 79.6, "log10_of_the_rate_per_second_with_1_mol_per_L_of_etchant": {"ωB97M-V": 1.1, "PBE0-D3(BJ)": 2.4, "r²SCAN-D4": 2.4, "LC-ωPBE-D3(BJ)": 0.2, "CCSD(T)": 1.6, "ωB97M-V in C-PCM": 2.2}}], "another_path": {"mechanism": "associative: the centre takes a new group, and the bond breaks afterwards", "points": ["the reactants' complex", {"point": "saddle 3", "what": "Between the two ends of its descents, Si2–F7 forms.", "unstable_mode_per_cm": "165i", "that_mode_mostly_changes": ["Si2–F7"], "free_energy_at_25_C_kJ_per_mol": {"ωB97M-V": 54.3, "PBE0-D3(BJ)": 57.7, "r²SCAN-D4": 46.6, "LC-ωPBE-D3(BJ)": 61.8, "CCSD(T)": 57.5, "ωB97M-V in C-PCM": 72.7}, "energy_without_thermal_terms_by_ωB97M-V_kJ_per_mol": 16.6, "centre": "Si2", "centre's_charge": 1.82, "centre's_neighbours": [{"atoms": "Si2–N5", "group": "NH₂(Si), which leaves", "length_ang": 1.908, "bond_order": 0.44, "charge": -0.95, "hydrogen_bonds_accepted": 0}, {"atoms": "Si2–O1", "group": "OH", "length_ang": 1.662, "bond_order": 0.7, "charge": -0.95, "hydrogen_bonds_accepted": 0, "angle_from_the_leaving_atom": 95}, {"atoms": "Si2–O3", "group": "OH", "length_ang": 1.663, "bond_order": 0.69, "charge": -0.95, "hydrogen_bonds_accepted": 0, "angle_from_the_leaving_atom": 94}, {"atoms": "Si2–O4", "group": "O", "length_ang": 1.564, "bond_order": 1.1, "charge": -1.2, "hydrogen_bonds_accepted": 0, "angle_from_the_leaving_atom": 103}, {"atoms": "Si2–F7", "group": "F", "length_ang": 2.43, "bond_order": 0.15, "charge": -0.82, "hydrogen_bonds_accepted": 0, "angle_from_the_leaving_atom": 161}]}, {"point": "intermediate 2", "what": "an adduct", "molecules": "Si₂H₇NO₃F⁻", "free_energy_at_25_C_kJ_per_mol": {"ωB97M-V": -0.7, "PBE0-D3(BJ)": 5.5, "r²SCAN-D4": -7.5, "LC-ωPBE-D3(BJ)": 10.8, "CCSD(T)": -1.6, "ωB97M-V in C-PCM": 18.2}, "energy_without_thermal_terms_by_ωB97M-V_kJ_per_mol": -39.6, "centre": "Si2", "centre's_charge": 1.84, "centre's_neighbours": [{"atoms": "Si2–N5", "group": "NH₂(Si), which leaves", "length_ang": 2.138, "bond_order": 0.29, "charge": -0.96, "hydrogen_bonds_accepted": 0}, {"atoms": "Si2–O1", "group": "OH", "length_ang": 1.695, "bond_order": 0.65, "charge": -0.95, "hydrogen_bonds_accepted": 0, "angle_from_the_leaving_atom": 83}, {"atoms": "Si2–O3", "group": "OH", "length_ang": 1.695, "bond_order": 0.65, "charge": -0.95, "hydrogen_bonds_accepted": 0, "angle_from_the_leaving_atom": 83}, {"atoms": "Si2–O4", "group": "O", "length_ang": 1.585, "bond_order": 1.02, "charge": -1.23, "hydrogen_bonds_accepted": 0, "angle_from_the_leaving_atom": 90}, {"atoms": "Si2–F7", "group": "F", "length_ang": 1.74, "bond_order": 0.48, "charge": -0.66, "hydrogen_bonds_accepted": 0, "angle_from_the_leaving_atom": 170}]}, {"point": "saddle 4", "what": "Between the two ends of its descents, Si2–N5 breaks.", "unstable_mode_per_cm": "110i", "that_mode_mostly_changes": ["Si2–N5"], "free_energy_at_25_C_kJ_per_mol": {"ωB97M-V": -1.9, "PBE0-D3(BJ)": 5.0, "r²SCAN-D4": -8.5, "LC-ωPBE-D3(BJ)": 10.9, "CCSD(T)": -2.9, "ωB97M-V in C-PCM": 17.1}, "energy_without_thermal_terms_by_ωB97M-V_kJ_per_mol": -38.0, "note": "By ωB97M-V, with the thermal terms, it lies under a neighbouring minimum, and so is no barrier from that side.", "centre": "Si2", "centre's_charge": 1.85, "centre's_neighbours": [{"atoms": "Si2–N5", "group": "NH₂(Si), which leaves", "length_ang": 2.271, "bond_order": 0.23, "charge": -0.97, "hydrogen_bonds_accepted": 0}, {"atoms": "Si2–O1", "group": "OH", "length_ang": 1.689, "bond_order": 0.66, "charge": -0.94, "hydrogen_bonds_accepted": 0, "angle_from_the_leaving_atom": 81}, {"atoms": "Si2–O3", "group": "OH", "length_ang": 1.69, "bond_order": 0.66, "charge": -0.95, "hydrogen_bonds_accepted": 0, "angle_from_the_leaving_atom": 81}, {"atoms": "Si2–O4", "group": "O", "length_ang": 1.578, "bond_order": 1.05, "charge": -1.23, "hydrogen_bonds_accepted": 0, "angle_from_the_leaving_atom": 89}, {"atoms": "Si2–F7", "group": "F", "length_ang": 1.722, "bond_order": 0.49, "charge": -0.66, "hydrogen_bonds_accepted": 0, "angle_from_the_leaving_atom": 169}]}, "the products' complex"], "barrier_at_25_C_kJ_per_mol": {"ωB97M-V": 103.2, "PBE0-D3(BJ)": 100.8, "r²SCAN-D4": 101.9, "LC-ωPBE-D3(BJ)": 100.8, "CCSD(T)": 109.6, "ωB97M-V in C-PCM": 115.4}}, "net_reaction": {"about": "That bond's reaction with the neutral reagent, between separate molecules in the continuum with no explicit water, each at 1 mol/L but for water, which is pure. Against eight measured equilibria, ωB97M-V's net reactions are 28 kJ/mol (109%) too favourable for the four in which HF replaces a borate's OH, and 6 (47%) off on average for the rest. Against the NBS tables (Wagman et al., J. Phys. Chem. Ref. Data 11, Suppl. 2, 1982), ωB97M-V in SMD hydrates a lone HF 14 kJ/mol (43%) too weakly, and a water 4 kJ/mol (16%) too strongly, which by itself makes the side with HF too high.", "smiles": "F + O[Si](O)(O)N[SiH3] >> N[SiH3] + O[Si](O)(O)F", "free_energy_at_25_C_kJ_per_mol": {"ωB97M-V": -71.6, "PBE0-D3(BJ)": -68.0, "r²SCAN-D4": -76.7, "LC-ωPBE-D3(BJ)": -66.6, "CCSD(T)": -71.5, "ωB97M-V in C-PCM": -73.3}, "energy_without_thermal_terms_by_ωB97M-V_kJ_per_mol": -62.4}, "other_saddles_or_held_points": {"about": "These are the structures' own B3LYP-D4 energies, with no thermal terms, above the reactants' complex. None is on the paths above.", "list": [{"between": ["the reactants' complex", "the products' complex"], "is_a_saddle": true, "energy_kJ_per_mol": 83.2, "changing_bonds_ang": ["Si–N 1.92", "Si–F 2.42"]}]}, "starts_in_the_search": 13973, "series": ["Si–NHSiH₃, with NH₂ or OH on the centre, in which what changes is the number of OH groups on the centre", "Si–NHSiH₃, with OH or F on the centre, in which what changes is the number of F groups on the centre", "Si(OH)–NHSiH₃, with OH or NHSiH₃ on the centre, in which what changes is the number of NHSiH₃ groups on the centre", "Si(OH)₃ bound to N, in which what changes is the group that leaves", "Si(OH)₃ bound to SiH₃ through a bridge, in which what changes is the bridge", "Si(OH)₃–NHSiH₃ with each etchant"], "structures_ang": {"the separate cluster": ["O 0.000 -0.064 -2.437", "Si -0.489 0.270 -0.905", "O 0.130 1.678 -0.326", "O -2.114 0.338 -1.137", "N 0.019 -0.865 0.258", "Si 0.918 -0.615 1.723", "H 0.947 -0.204 -2.588", "H -0.049 2.507 -0.793", "H -2.675 0.465 -0.358", "H -0.240 -1.836 0.075", "H 2.266 -0.049 1.460", "H 1.068 -1.937 2.377", "H 0.219 0.311 2.650"], "the reactants' complex": ["O 1.850 0.544 -1.328", "Si 0.350 0.555 -0.627", "O -0.112 2.086 -1.055", "O -0.632 -0.607 -1.155", "N 0.423 0.350 1.075", "Si -0.378 -0.842 2.038", "F -1.197 -0.901 -3.454", "H 2.377 -0.259 -1.208", "H -0.968 2.390 -0.718", "H -0.879 -0.727 -2.205", "H 1.009 1.008 1.590", "H 0.015 -2.228 1.669", "H -1.858 -0.764 1.926", "H 0.002 -0.605 3.453"], "saddle 1": ["O 1.712 1.361 0.556", "Si 0.830 -0.027 0.324", "O 1.335 -1.279 1.289", "O 1.298 -0.515 -1.200", "N -0.855 0.141 0.065", "Si -1.774 -0.129 -1.367", "F 0.222 0.670 2.526", "H 1.495 1.673 1.456", "H 1.107 -1.025 2.204", "H 2.238 -0.694 -1.342", "H -1.366 0.444 0.893", "H -1.683 -1.530 -1.859", "H -3.196 0.161 -1.049", "H -1.362 0.749 -2.496"], "intermediate 1": ["O 1.625 1.680 0.020", "Si 0.484 0.502 0.599", "O -0.384 1.661 1.483", "O 1.673 -0.336 1.473", "N 0.039 0.051 -1.022", "Si -1.106 -1.141 -1.491", "F -0.710 -0.732 1.155", "H 2.086 2.145 0.731", "H -1.128 1.269 1.963", "H 1.305 -1.093 1.950", "H 0.515 0.545 -1.774", "H -1.127 -1.158 -2.982", "H -0.772 -2.524 -1.054", "H -2.500 -0.868 -1.049"], "saddle 2": ["O -0.681 -1.814 0.505", "Si -0.744 -1.245 -1.035", "O 0.677 -1.296 -1.863", "O -1.768 0.004 -1.303", "N 0.345 0.949 -0.149", "Si 0.711 1.296 1.458", "F -1.518 -2.484 -1.754", "H -0.336 -1.204 1.178", "H 1.255 -0.588 -1.526", "H -1.225 0.739 -0.858", "H 0.834 1.532 -0.836", "H 0.129 2.548 2.055", "H 0.154 0.188 2.308", "H 2.167 1.375 1.822"], "the products' complex": ["O 0.130 1.846 -3.293", "Si 0.107 1.197 -1.872", "O -0.652 2.065 -0.667", "O -0.566 -0.301 -1.784", "N -0.725 -1.412 0.768", "Si 0.601 -0.909 1.788", "F 1.634 0.998 -1.275", "H -1.653 -1.116 1.082", "H -0.462 3.014 -0.644", "H -0.621 -0.709 -0.874", "H -0.769 -2.415 0.575", "H 0.576 -1.504 3.152", "H 0.538 0.564 1.919", "H 1.860 -1.319 1.124"], "saddle 3": ["O 0.786 0.270 2.069", "Si -0.068 0.644 0.692", "O -1.666 0.191 0.770", "O 0.383 1.817 -0.239", "N 0.479 -0.905 -0.278", "Si 0.358 -0.740 -2.085", "F -1.029 2.056 2.420", "H 0.432 0.875 2.752", "H -2.065 0.799 1.424", "H -0.054 -1.723 0.049", "H 1.453 -1.115 -0.021", "H 1.491 0.088 -2.529", "H -0.956 -0.146 -2.389", "H 0.456 -2.110 -2.635"], "intermediate 2": ["O -1.811 0.227 0.397", "Si -0.285 0.826 0.830", "O 0.398 0.083 2.192", "O 0.576 1.697 -0.175", "N 0.389 -0.950 -0.150", "Si 0.695 -0.628 -1.871", "F -0.997 2.077 1.808", "H -2.524 0.795 0.722", "H 0.238 0.595 2.998", "H -0.274 -1.717 0.002", "H 1.251 -1.229 0.328", "H 2.014 0.011 -2.040", "H -0.407 0.153 -2.464", "H 0.739 -1.940 -2.576"], "saddle 4": ["O -1.774 0.289 0.350", "Si -0.293 0.905 0.880", "O 0.343 0.074 2.206", "O 0.626 1.771 -0.066", "N 0.449 -0.963 -0.177", "Si 0.676 -0.694 -1.906", "F -1.036 2.104 1.867", "H -2.520 0.815 0.674", "H 0.165 0.534 3.039", "H -0.196 -1.727 0.041", "H 1.330 -1.184 0.295", "H 1.972 -0.020 -2.125", "H -0.448 0.093 -2.455", "H 0.705 -1.998 -2.624"]}, "run_times": ["search by a learned potential (OrbMol-v2) plus a model of solvation, 2 runs (13 to 14 atoms): 157 to 836 s each on 16 vCPUs (AMD EPYC).", "convergence of saddles, with the descents to their ends, by B3LYP-D4 in C-PCM water, in PySCF, 5 runs (14 atoms): 152 to 302 s each on 4 vCPUs (AMD EPYC, Intel Xeon).", "relaxation of the lowest candidates by B3LYP-D4 in C-PCM water, in PySCF, 10 runs (1 to 14 atoms): 10 to 254 s each on 4 vCPUs (AMD EPYC, Intel Xeon).", "vibrations by B3LYP-D4 in C-PCM water, in PySCF, 8 runs (14 atoms): 121 to 159 s each on 16 vCPUs (AMD EPYC, Intel Xeon).", "def2-TZVPD single points in PySCF, in four functionals in SMD water, and in ωB97M-V also in C-PCM and a vacuum, 14 runs (1 to 14 atoms): 8 to 231 s each on 4 vCPUs (AMD EPYC).", "vibrations by B3LYP-D4 in C-PCM water, in PySCF, 4 runs (2 to 13 atoms): 7 to 272 s each on 4 vCPUs (AMD EPYC).", "search by a learned potential (OrbMol-v2) plus a model of solvation, 3 runs (2 to 8 atoms): 11 to 142 s each on 4 vCPUs (AMD EPYC)."]}